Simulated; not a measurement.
{"formula": "Mg8PtSn2", "space_group": "Immm", "property": "orbital make-up of the electronic states", "method": {"name": "r²SCAN, with Löwdin's projections of the states", "program": "our DFT code", "known_error": "In our tests on 61 crystals, our DFT code and VASP agreed within 0.05 eV on a centre and 1 point on a share nine times in ten, but another choice of orbitals often changes a share by 10 to 60% of itself, and typically moves a centre by 0.1 eV, or by 0.3 for an early metal's d and 0.7 for a metal's p."}, "notes": ["Our DFT code projects the states on free atoms' orbitals, made orthogonal by Löwdin's method, and our own script averages over energy, so counts and shares are approximate.", "A shell's centre is the mean energy of the middle 80% of its filled states, over all its element's atoms, and its marks are the means around their 10% and 90% points. Its count includes its share of the bonds, so a formally empty shell has one too.", "Energies are from the Fermi level, and states are counted down to −12 eV, or −17 for Sn 5s and Sn 5p. A shell may have gaps between its marks, so its centre is a mean and needn't be a level. Weight in a distant band can pull a mark far out, and the centre too.", "Densities of states are of both spins, and are converged to about 5%, except beside narrow peaks and in dips. Those at the Fermi level are averaged over about 0.1 eV, so beside a steep edge they take in its tail.", "These states are calculated without spin–orbit coupling, which would split Pt 5d and Sn 5p."], "caution": "Some of these results are doubtful; see the notes after them.", "structure": {"cell": {"a": 4.843, "b": 6.732, "c": 14.44}, "sites": [["Mg", "4g", 0, 0.2261, 0], ["Mg", "4i", 0, 0, 0.1801], ["Mg", "8l", 0, 0.2438, 0.3657], ["Pt", "2b", 0, 0.5, 0.5], ["Sn", "4j", 0.5, 0, 0.3209]], "relaxed_in": "r²SCAN", "starting_structure": "a calculated one from the Alexandria database"}, "values": {"filled_shells": {"Pt 5d": {"electrons_per_atom": 9.5, "centre_eV": -3.58, "lower_mark_eV": -4.2, "upper_mark_eV": -2.6}, "Sn 5s": {"electrons_per_atom": 1.8, "centre_eV": -7.76, "lower_mark_eV": -9.2, "upper_mark_eV": -3.3}, "Sn 5p": {"electrons_per_atom": 4.4, "centre_eV": -2.89, "lower_mark_eV": -5.1, "upper_mark_eV": -0.8}}, "states_at_the_fermi_level_per_eV_per_atom": 0.28, "mean_states_per_eV_per_atom_in_ranges_from_the_fermi_level": {"−1.5 to 0 eV": 0.31, "−0.3 to 0 eV": 0.3, "0 to 0.3 eV": 0.27, "0 to 1.5 eV": 0.32}, "shares_at_the_fermi_level_percent": {"Sn 5p": 26, "Pt 5d": 4, "Sn 5s": 2, "the rest": 68}, "states_at_the_fermi_level_per_eV_per_atom_of_its_element": {"Pt 5d": 0.12, "Sn 5s": 0.034, "Sn 5p": 0.41}}, "ground_state": {"method": "r²SCAN", "program": "our DFT code", "energy_above_hull_meV_per_atom": 67, "magnetic_order": "none"}, "notes_on_the_results": {"notes": ["Within 1.5 eV of the Fermi level the density of states, per eV and atom and averaged over about 0.1 eV, is highest (0.47) at the upper end of that range. Within 1.5 eV of the Fermi level it is lowest (0.21) at +0.40 eV.", "The rest of the states lies in shells that aren't named, such as most elements' outer s, or in no orbital, as between the atoms. At the Fermi level it is so large that the named shells are a poor description. Most metals' empty p shells aren't projected on, so their neighbours' counts and shares take in part of that weight.", "The remaining notes are on the crystal's structure and ground state.", "The crystal's relaxation moved far from the starting structure.", "The crystal's relaxation began in space group C2/m with 11 atoms in the primitive cell, and ended within 0.03 Å of the higher symmetry of space group Immm."]}, "run_times": {"this_property": ["Our DFT code, r²SCAN single point with density of states (11 atoms, 384 k-points, 2,156-point k-mesh for the density of states): 53 s on 16 vCPUs (AMD EPYC)."]}}